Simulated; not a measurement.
{"formula": "Bi4(P2Se6)3", "space_group": "P-1", "property": "point defect", "of": {"defect": "Cl on Se's site", "site": ["Se", "2i", 0.1725, 0.7771, 0.3009]}, "method": {"name": "DD-RSH-CAM supercell at one k-point, with the atoms held where r²SCAN+rVV10 left them after a search in PBEsol, and corrected for its size", "program": "VASP 6.6.1, with our DFT code for the band gap and the permittivities, and pydefect 0.10.1 for the correction", "known_error": "Seventeen donors' levels were 0.19 eV from measured ones on average, but the six deeper than 0.1 eV were 0.4 off and the worst 1.7."}, "notes": ["VASP then ran DD-RSH-CAM on four of the defect's structures and on the perfect cell, with the atoms held. Those are the states that were stable in r²SCAN or might become so, and the hybrid hasn't tested any other charge. The valence-band top is the perfect cell's highest level, moved by r²SCAN's step from its k-point to the true top, and the gap of 2.2 eV is DD-RSH-CAM's by our DFT code. These values leave out spin–orbit coupling, which narrows the ground state's gap by 0.39 eV. DD-RSH-CAM's share of exact exchange falls from 100% at short range to 11% at long range, which is the inverse of the crystal's electronic permittivity, and is half way between at 0.4 Å.", "Only the nearest neighbours are listed, so longer bonds may be left out.", "The remaining notes are on the crystal's structure and ground state.", "Without spin–orbit coupling, the gap in r²SCAN+rVV10 of a compound of Pb, Bi or Po can be far wider than the real one, as it is in PbTe and Bi₂Te₃.", "With spin–orbit coupling a gap in r²SCAN+rVV10 is usually too narrow, so it needn't be nearer the real one than the gap without."], "caution": "Some of these results are doubtful; see the notes after them.", "structure": {"cell": {"a": 6.796, "b": 12.261, "c": 17.899, "alpha": 93.81, "beta": 90.43, "gamma": 91.58}, "sites": [["Bi", "2i", 0.0211, 0.1001, 0.1128], ["Bi", "2i", 0.0664, 0.4673, 0.8108], ["Bi", "2i", 0.4317, 0.9721, 0.3103], ["Bi", "2i", 0.4704, 0.6053, 0.6158], ["P", "2i", 0.0525, 0.1647, 0.7716], ["P", "2i", 0.0611, 0.4894, 0.4423], ["P", "2i", 0.0732, 0.8248, 0.113], ["P", "2i", 0.4278, 0.4131, 0.1512], ["P", "2i", 0.4308, 0.0792, 0.4872], ["P", "2i", 0.4523, 0.7468, 0.8197], ["Se", "2i", 0.1168, 0.9888, 0.7494], ["Se", "2i", 0.1203, 0.3179, 0.4193], ["Se", "2i", 0.1432, 0.6553, 0.0835], ["Se", "2i", 0.155, 0.3782, 0.0861], ["Se", "2i", 0.1593, 0.4362, 0.6271], ["Se", "2i", 0.1725, 0.7771, 0.3009], ["Se", "2i", 0.1651, 0.0294, 0.4216], ["Se", "2i", 0.1677, 0.1043, 0.9519], ["Se", "2i", 0.1986, 0.7008, 0.7463], ["Se", "2i", 0.3009, 0.1887, 0.244], ["Se", "2i", 0.3144, 0.2706, 0.779], ["Se", "2i", 0.3273, 0.9396, 0.114], ["Se", "2i", 0.3344, 0.5949, 0.446], ["Se", "2i", 0.3514, 0.8501, 0.5869], ["Se", "2i", 0.3552, 0.5102, 0.9203], ["Se", "2i", 0.3643, 0.1668, 0.5938], ["Se", "2i", 0.3753, 0.5095, 0.258], ["Se", "2i", 0.3886, 0.8322, 0.9267]], "relaxed_in": "r²SCAN+rVV10", "starting_structure": "a measured one from the Crystallography Open Database"}, "values": {"host_band_gap_eV": 2.15, "stable_charges": [1, -1], "transition_levels": [{"charges": "+1/-1", "above_valence_band_eV": 1.64, "below_conduction_band_eV": 0.52}]}, "ground_state": {"method": "r²SCAN+rVV10", "program": "our DFT code", "energy_above_hull_meV_per_atom": 0, "magnetic_order": "none"}, "notes_on_the_results": {"notes": ["Charges from +1 to −1 were calculated, in a supercell of 112 atoms whose images lie 13.6 Å apart. There, at one mean-value k-point, away from Γ, VASP relaxed twelve defect structures with PBEsol, and then, with r²SCAN+rVV10, the best at each charge that the defect held. A relaxation stops, often at its first step in the second functional, once it is predicted to gain under 4 meV more in the first or 8 meV in the second, and that gain is counted. One that runs out of steps may have up to 50 meV left. The size correction (after Kumagai and Oba) uses a static permittivity of 22 to 40 by axis. Of three sites it is on the one that is lowest at a charge of +1, by 0.12 and 0.13 eV in PBEsol. Its other charges were started only there, and on another site its levels may differ. Of the 18 sites that Se has, only three were calculated.", "As the Fermi level rises through the gap, the defect's charge goes from +1 to −1. (+1/−1) lies 1.64 eV above the valence-band top and 0.52 eV below the conduction-band bottom. It takes more than one electron at once (negative U), and there the charge 0 lies 0.44 eV higher.", "Counting from the valence-band top, the study from r²SCAN+rVV10's energies, in HSE06's gap of 2.0 eV, has (+1/−1) at 1.45 eV. That puts (+1/−1) 0.60 eV below HSE06's conduction-band bottom.", "At a charge of +1, it has 1 P at 2.07 Å, where Se had 1 P at 2.16 Å. At a charge of −1, it has 1 Bi at 2.62 Å, 1 P at 2.97 Å and 1 Se at 3.08 Å, where Se had 1 P at 2.16 Å, and lies 0.8 Å off the site.", "Another form of this crystal is 1 meV per atom lower, so this one may be unstable to a distortion that this supercell can't hold.", "The remaining notes are on the crystal's structure and ground state.", "The ground state's band edges weren't searched for again with spin–orbit coupling, so its gap with that may be too wide."]}, "run_times": {"this_property": ["Our DFT code, r²SCAN DFPT permittivity and Born charges with their ground state (56 atoms, 12 k-points, further k-points of its own for the field's response): 14 s on one H100 GPU.", "Our DFT code, RPA@r²SCAN dielectric matrix at one q-point with its ground state (56 atoms, 2 k-points, 6,206 empty bands, 100 eV screening cutoff): 75 min on 16 vCPUs (AMD EPYC).", "Our DFT code, DD-RSH-CAM single point (56 atoms, 4 k-points): 9.8 min on 32 vCPUs (AMD EPYC).", "Our DFT code, DD-RSH-CAM's screened stand-in single point with band energies (56 atoms, 4 k-points, bands at 3 k-points): 1.8 h on 32 vCPUs (Intel Xeon).", "Our DFT code, r²SCAN single point, 2 runs (56 atoms): 22 s (6 k-points) and 65 s (30 k-points) on 16 vCPUs (AMD EPYC).", "Our DFT code, r²SCAN single point with band energies, 4 runs (56 atoms): from 45 s (18 k-points, bands at 4 k-points) to 2.5 min (6 k-points, bands at 70 k-points) on 16 vCPUs (AMD EPYC), summing to 6.3 min.", "Our DFT code, HSE06 single point with band energies (56 atoms, 4 k-points, bands at 3 k-points): 31 min on 32 vCPUs (AMD EPYC).", "Our DFT code, r²SCAN DFPT Γ-point phonons, permittivity and Born charges with their ground state (56 atoms, 12 k-points, further k-points of its own for the field's response): 33 min on 16 vCPUs (AMD EPYC).", "pydefect, finite-size charge corrections, 24 runs: 2 to 5 s each on 4 vCPUs, summing to 64 s.", "Its runs, timed or not, include those on the perfect crystal, and the semilocal search for the defect's structures."]}}